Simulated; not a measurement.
{"formula": "K2LiAlP2", "space_group": "Ibam", "property": "electric field gradients and quadrupole couplings", "method": {"name": "r²SCAN", "program": "dft", "known_error": "In our tests on 74 crystals, 83 quadrupole couplings of various elements lay typically 10% from the measured ones, and within 25% four times in five, though small ones can be far off."}, "notes": ["The gradients are for atoms at rest. Vzz is the tensor's principal value of largest size. A coupling is the size of eQVzz/h, for the isotope's tabulated quadrupole moment Q (Stone, IAEA, INDC(NDS)-0833, 2021).", "The remaining notes are on the crystal's structure and ground state.", "The gap in r²SCAN is typically 20 to 30% too narrow, by our tests."], "structure": {"cell": {"a": 6.145, "b": 14.741, "c": 6.092}, "sites": [["K", "8j", 0.2265, 0.1741, 0], ["Li", "4a", 0, 0, 0.25], ["Al", "4b", 0.5, 0, 0.25], ["P", "8j", 0.2207, 0.4114, 0]], "relaxed_in": "r²SCAN", "starting_structure": "a calculated one from the Materials Project"}, "values": {"sites": {"K": {"Vzz_1e21_V_per_m2": -0.67, "asymmetry": 0.21, "isotope": "39K", "quadrupole_coupling_size_MHz": 0.971, "highest_NQR_line_MHz": 0.489}, "Li": {"Vzz_1e21_V_per_m2": 0.125, "asymmetry": 0.07, "isotope": "7Li", "quadrupole_coupling_size_MHz": 0.121, "highest_NQR_line_MHz": 0.06}, "Al": {"Vzz_1e21_V_per_m2": 0.185, "asymmetry": 0.6, "Vzz_axis": "along b", "isotope": "27Al", "quadrupole_coupling_size_MHz": 0.657, "highest_NQR_line_MHz": 0.186}, "P": {"Vzz_1e21_V_per_m2": -2.51, "asymmetry": 0.01}}}, "ground_state": {"method": "r²SCAN", "program": "dft", "energy_above_hull_meV_per_atom": 0, "magnetic_order": "none"}, "notes_on_the_results": {"notes": ["By Löwdin's projections, Al's p orbital along the axis of Vzz holds 0.67 electrons, and the two across it 0.63 each on average. These counts move charge from anions to cations, so they compare only between sites with like neighbours, and to about 0.03 electron. In our tests an imbalance of under 0.2 electron followed the gradient poorly."]}, "run_times": {"this_property": ["r²SCAN single point with electric field gradients (12 atoms, 147 k-points): 10 s on 4 vCPUs (AMD EPYC).", "r²SCAN single point (12 atoms, 147 k-points): 15 s on 4 vCPUs (AMD EPYC).", "Together these used 1.7 vCPU-minutes."]}}